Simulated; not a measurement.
{"formula": "InAl3Sb4", "space_group": "P-43m", "property": "infrared spectrum", "method": {"name": "r²SCAN+rVV10, from the harmonic vibrations at Γ and the Born charges, with the response to a field in r²SCAN", "program": "dft", "known_error": "In our tests of r²SCAN on 200 measured infrared and Raman lines of 41 crystals, half of the frequencies were within 1.6% and nine in ten within 7%, soft ones worst, but no intensity was compared with a measurement."}, "notes": ["By symmetry, the optical modes are A1 + E, seen in Raman spectra alone; 4T2, seen in both Raman and infrared spectra; and 2T1, seen in neither.", "The lines are at their harmonic, transverse frequencies. Stability away from Γ wasn't calculated. Intensities are areas, averaged over directions and for a mole of the formula as it's written. A relative one has the largest as 100, and is null where symmetry forbids the line. Only the main shares of the kinetic energy are given. A line with no motion named may still stretch bonds.", "The values leave out spin–orbit coupling.", "The remaining notes are on the crystal's structure and ground state.", "Without spin–orbit coupling, a narrow gap in r²SCAN+rVV10 of a compound of Sb, Te, Hg or Tl can be too wide as well as too narrow.", "With spin–orbit coupling a gap in r²SCAN+rVV10 is usually too narrow, so it needn't be nearer the real one than the gap without."], "structure": {"cell": {"a": 6.245}, "sites": [["In", "1a", 0, 0, 0], ["Al", "3c", 0, 0.5, 0.5], ["Sb", "4e", 0.2582, 0.2582, 0.2582]], "relaxed_in": "r²SCAN+rVV10", "starting_structure": "an ordered model of a disordered alloy, made by putting other elements into a structure from the Materials Project or the Crystallography Open Database and relaxing it with the learned potential PET-OMat"}, "values": {"infrared_active_lines": 4, "strongest_line_cm-1": 308, "its_intensity_km_per_mol": 1293, "total_intensity_km_per_mol": 1619, "highest_polar_longitudinal_frequency_cm-1": 331, "lines": [{"frequency_cm-1": 53, "symmetry": "T2", "relative_intensity": 0, "raman_active": true, "kinetic_energy": "Sb 62%, In 29%"}, {"frequency_cm-1": 69, "symmetry": "T1", "relative_intensity": null, "raman_active": false, "kinetic_energy": "Sb 81%, Al 19%"}, {"frequency_cm-1": 152, "symmetry": "E", "relative_intensity": null, "raman_active": true, "kinetic_energy": "Sb 100%"}, {"frequency_cm-1": 155, "symmetry": "A1", "relative_intensity": null, "raman_active": true, "kinetic_energy": "Sb 100%"}, {"frequency_cm-1": 181, "symmetry": "T2", "relative_intensity": 12, "raman_active": true, "kinetic_energy": "In 53%, Sb 46%", "motion": "stretches In–Sb"}, {"frequency_cm-1": 281, "symmetry": "T1", "relative_intensity": null, "raman_active": false, "kinetic_energy": "Al 81%, Sb 19%", "motion": "stretches Al–Sb"}, {"frequency_cm-1": 308, "symmetry": "T2", "relative_intensity": 100, "raman_active": true, "kinetic_energy": "Al 82%, Sb 18%", "motion": "stretches Al–Sb"}, {"frequency_cm-1": 328, "symmetry": "T2", "relative_intensity": 13, "raman_active": true, "kinetic_energy": "Al 97%", "motion": "stretches Al–Sb"}]}, "ground_state": {"method": "r²SCAN+rVV10", "program": "dft", "energy_above_hull_meV_per_atom": 6, "magnetic_order": "none"}, "notes_on_the_results": {"notes": ["The Born charges, as means over directions and each element's atoms, are 2.13 for In, 1.87 for Al and −1.94 for Sb. A flat surface's strongest phonon polariton, at which the permittivity is −1, lies at 318 cm⁻¹."]}, "run_times": {"this_property": ["r²SCAN+rVV10 finite-difference Γ-point phonons with their ground state (8 atoms, 5×5×5 k-mesh): 21 s on 16 vCPUs (AMD EPYC).", "r²SCAN DFPT permittivity and Born charges with their ground state (8 atoms, 5×5×5 k-mesh, 7×7×7 k-mesh for the density and further k-points of its own for the field's response): 26 s on 16 vCPUs (AMD EPYC).", "Together these used 13 vCPU-minutes."]}}